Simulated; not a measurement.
{"formula": "SrAu2F8", "space_group": "Pnnm", "property": "electric field gradients and quadrupole couplings", "method": {"name": "r²SCAN", "program": "dft", "known_error": "These runs use's own PAW data, which differ from the ground state's."}, "notes": ["The gradients are for atoms at rest. Vzz is the tensor's principal value of largest size. A coupling is the size of eQVzz/h, for the isotope's tabulated quadrupole moment Q (Stone, IAEA, INDC(NDS)-0833, 2021). A site's number counts its element's sites in the structure's order.", "Spin–orbit coupling is left out, which can move the gradients at and beside Au. In our tests it moved some heavy elements' by next to nothing, and Bi's in Bi₂Se₃ by over half.", "The remaining notes are on the crystal's structure and ground state.", "In our tests on compounds of Rh, Ir, Pd, Pt or Au with oxygen or a halogen, the gap in r²SCAN was typically 30 to 50% narrower than HSE06's, which may itself be too wide.", "With spin–orbit coupling a gap in r²SCAN is usually too narrow, so it needn't be nearer the real one than the gap without."], "caution": "The crystal's structure or ground state is in some doubt; see the notes after the results.", "values": {"sites": {"Sr": {"Vzz_1e21_V_per_m2": 3.58, "asymmetry": 0.2, "isotope": "87Sr", "quadrupole_coupling_size_MHz": 26.4, "highest_NQR_line_MHz": 4.38}, "Au": {"Vzz_1e21_V_per_m2": -18.8, "asymmetry": 0.23, "Vzz_axis": "at 88° to its shortest bond (to F)", "isotope": "197Au", "quadrupole_coupling_size_MHz": 249, "highest_NQR_line_MHz": 126}, "F1": {"Vzz_1e21_V_per_m2": 22.0, "asymmetry": 0.08}, "F2": {"Vzz_1e21_V_per_m2": 22.5, "asymmetry": 0.04}}}, "structure": {"cell": {"a": 5.497, "b": 11.499, "c": 5.823}, "sites": [["Sr", "2a", 0, 0, 0], ["Au", "4g", 0.1814, 0.3028, 0], ["F", "8h", 0.1622, 0.1799, 0.2258], ["F", "8h", 0.1985, 0.4219, 0.2327]], "relaxed_in": "r²SCAN", "starting_structure": "a guess, made by putting other elements into another crystal's structure, and relaxing or resizing it with learned potentials"}, "ground_state": {"method": "r²SCAN", "program": "dft", "energy_above_hull_meV_per_atom": 20, "magnetic_order": "none"}, "notes_on_the_results": {"notes": ["By Löwdin's projections in the DFT code, Au's d orbitals hold 8.81 electrons, and dxy + dx²−y² − (dxz + dyz)/2 − dz² is −0.90, with z along the axis of Vzz. These counts move charge from anions to cations, so they compare only between sites with like neighbours, and to about 0.03 electron. A positive imbalance makes Vzz more positive, but uneven p orbitals, which aren't counted, often outweigh it.", "The gradient at Au is less sure than the known error says. Those of linear gold(I) were 11 to 38% too small, and those of square-planar gold(III) up to 1.9 mm/s off, most of all where the measured one is near zero.", "The remaining notes are on the crystal's structure and ground state.", "The crystal's relaxation began in space group P2_1/c with 22 atoms in the primitive cell, and ended within 0.03 Å of the higher symmetry of space group Pnnm.", "The crystal lies 20 meV per atom above another structure of this formula, one built by analogy with a form of BaAu₂F₈, in space group I-4."]}, "run_times": {"this_property": ["r²SCAN single point with electric field gradients (22 atoms, 120 k-points): 56 s on 4 vCPUs (Intel Xeon).", "r²SCAN single point (22 atoms, 120 k-points): 17 s on 16 vCPUs (AMD EPYC).", "Together these used 8.3 vCPU-minutes."]}}